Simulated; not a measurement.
{"formula": "Ca3UP4", "space_group": "P2/c", "property": "effective masses", "method": {"name": "r²SCAN without spin–orbit coupling or phonons, as the bare bands' conductivity masses, averaged over each edge's carriers at 300 K", "program": "The DFT code and BoltzTraP2 26.3.1"}, "notes": ["A carrier's mass is the harmonic mean over directions.", "The distance to the next band is the least at one k-point, among the states within 0.1 eV of the edge.", "A density-of-states mass gives the effective density of states at 300 K, and can lie under the conductivity mass where a band isn't parabolic.", "In reality an actinide's 5f bands are much changed by spin–orbit coupling and by correlation, which are left out, so the figures for any edge that is made of them are only a rough guide.", "Coordinates of k are in the reciprocal axes of the conventional cell.", "The remaining notes are on the crystal's structure and ground state.", "With spin–orbit coupling a gap in r²SCAN is usually too narrow, so it needn't be nearer the real one than the gap without."], "caution": "Some of these results are doubtful; see the notes after them.", "structure": {"cell": {"a": 7.043, "b": 8.164, "c": 7.063, "beta": 109.92}, "sites": [["Ca", "2e", 0, 0.1189, 0.25], ["Ca", "2e", 0, 0.6266, 0.25], ["Ca", "2f", 0.5, 0.8773, 0.25], ["U", "2f", 0.5, 0.3685, 0.25], ["P", "4g", 0.2619, 0.144, 0.0206], ["P", "4g", 0.2832, 0.3928, 0.4982]], "relaxed_in": "r²SCAN", "starting_structure": "a calculated one from the Alexandria database"}, "values": {"electron_mass_mₑ": 9.8, "electron_masses_by_direction_mₑ": {"at 5° from the normal to the ab plane": 8.2, "at 5° from a": 9.2, "along b": 13}, "electron_density_of_states_mass_mₑ": 7.0, "effective_density_of_conduction_states_at_300_K_per_cm3": 4.7e+20, "conduction_bottom_at": "zone-boundary point k = (0.5, 0.5, 0)", "distance_to_the_next_conduction_band_eV": 0.04, "hole_mass_mₑ": 3.8, "hole_masses_by_direction_mₑ": {"at 2° from the normal to the bc plane": 2.3, "at 2° from c": 4.6, "along b": 6.7}, "hole_density_of_states_mass_mₑ": 7.8, "effective_density_of_valence_states_at_300_K_per_cm3": 5.4e+20, "valence_top_at": "near k = (0.36, 0.5, −0.39)", "distance_to_the_next_valence_band_eV": 0.0}, "ground_state": {"method": "r²SCAN", "program": "dft", "energy_above_hull_meV_per_atom": 57, "magnetic_order": "none"}, "notes_on_the_results": {"notes": ["HSE06 puts the conduction bottom at Γ, so the electrons' masses may differ from these.", "The remaining notes are on the crystal's structure and ground state.", "At its size, the gap in r²SCAN is typically 20 to 40% too narrow, by our tests, and can be under half the real one."], "on_the_method": {"known_error": "We have no test on bands as narrow as its electrons' and holes', whose masses depend strongly on the functional, and whose real carriers often hop as small polarons."}}, "run_times": {"this_property": ["r²SCAN single point with band energies, 6 runs (16 atoms, 60 k-points): from 10 s (bands at 21 k-points) to 47 s (bands at 264 k-points) on 16 vCPUs (Intel Xeon), summing to 2.7 min.", "r²SCAN single point with band energies (16 atoms, 60 k-points, bands at 1 k-point): 41 s on 4 vCPUs (Intel Xeon).", "BoltzTraP2, band interpolation and Boltzmann transport (16 atoms, 18 bands, 580 irreducible k-points): 21 s on 4 vCPUs (AMD EPYC).", "Together these used 48 vCPU-minutes."]}}